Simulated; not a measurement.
{"formula": "Zr4Cu3", "space_group": "I4/mmm", "property": "electric field gradients and quadrupole couplings", "method": {"name": "r²SCAN", "program": "dft", "known_error": "In our tests on 74 crystals, 83 quadrupole couplings of various elements lay typically 10% from the measured ones, and within 25% four times in five, though small ones can be far off."}, "notes": ["The gradients are for atoms at rest. Vzz is the tensor's principal value of largest size. A coupling is the size of eQVzz/h, for the isotope's tabulated quadrupole moment Q (Stone, IAEA, INDC(NDS)-0833, 2021). A site's number counts its element's sites in the structure's order."], "caution": "Some of these results are doubtful; see the notes after them.", "structure": {"cell": {"a": 3.248, "c": 24.138}, "sites": [["Zr", "4e", 0, 0, 0.1586], ["Zr", "4e", 0, 0, 0.429], ["Cu", "2a", 0, 0, 0], ["Cu", "4e", 0, 0, 0.2746]], "relaxed_in": "r²SCAN", "starting_structure": "a calculated one from the Alexandria database"}, "values": {"sites": {"Zr1": {"Vzz_1e21_V_per_m2": 1.92, "asymmetry": 0.0, "isotope": "91Zr", "quadrupole_coupling_size_MHz": 8.17, "highest_NQR_line_MHz": 2.45}, "Zr2": {"Vzz_1e21_V_per_m2": 1.41, "asymmetry": 0.0, "isotope": "91Zr", "quadrupole_coupling_size_MHz": 6.01, "highest_NQR_line_MHz": 1.8}, "Cu1": {"Vzz_1e21_V_per_m2": -4.22, "asymmetry": 0.0, "Vzz_axis": "along c", "isotope": "63Cu", "quadrupole_coupling_size_MHz": 22.4, "highest_NQR_line_MHz": 11.2}, "Cu2": {"Vzz_1e21_V_per_m2": 0.51, "asymmetry": 0.0, "Vzz_axis": "along c (towards a neighbouring Zr)", "isotope": "63Cu", "quadrupole_coupling_size_MHz": 2.69, "highest_NQR_line_MHz": 1.35}}}, "ground_state": {"method": "r²SCAN", "program": "dft", "energy_above_hull_meV_per_atom": 30, "magnetic_order": "none"}, "notes_on_the_results": {"notes": ["By Löwdin's projections, Cu1's d orbitals hold 9.68 electrons, and dxy + dx²−y² − (dxz + dyz)/2 − dz² is −0.02, with z along the axis of Vzz; Cu2's d orbitals hold 9.70 electrons, and dxy + dx²−y² − (dxz + dyz)/2 − dz² is +0.02, with z along the axis of Vzz. These counts move charge from anions to cations, so they compare only between sites with like neighbours, and to about 0.03 electron. A positive imbalance makes Vzz more positive, but uneven p orbitals, which aren't counted, often outweigh it.", "At Zr1 and Zr2, a coarser mesh of k-points may change the gradient by up to a quarter, or by 0.04 × 10²¹ V/m² where it is small."]}, "run_times": {"this_property": ["r²SCAN single point with electric field gradients (7 atoms, 3,125 k-points): 11 s on 16 vCPUs (AMD EPYC).", "r²SCAN single point with electric field gradients (7 atoms, 1,600 k-points): 27 s on 4 vCPUs (AMD EPYC).", "r²SCAN single point (7 atoms, 675 k-points): 19 s on 4 vCPUs (AMD EPYC).", "Together these used 6.0 vCPU-minutes."]}}